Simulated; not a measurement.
{"formula": "La4PdPtI2", "space_group": "P2/m", "property": "orbital make-up of the electronic states", "method": {"name": "r²SCAN+rVV10, with Löwdin's projections of the states", "program": "our DFT code", "known_error": "In our tests on 61 crystals, our DFT code and VASP agreed within 0.05 eV on a centre and 1 point on a share nine times in ten, but another choice of orbitals often changes a share by 10 to 60% of itself, and typically moves a centre by 0.1 eV, or by 0.3 for an early metal's d and 0.7 for a metal's p."}, "notes": ["Our DFT code projects the states on free atoms' orbitals, made orthogonal by Löwdin's method, and our own script averages over energy, so counts and shares are approximate.", "A shell's centre is the mean energy of the middle 80% of its filled states, over all its element's atoms, and its marks are the means around their 10% and 90% points. Its count includes its share of the bonds, so a formally empty shell has one too.", "Energies are from the Fermi level, and states are counted down to −12 eV, or −17 for La 5d and I 5p. A shell may have gaps between its marks, so its centre is a mean and needn't be a level. Weight in a distant band can pull a mark far out, and the centre too.", "Densities of states are of both spins, and are converged to about 5%, except beside narrow peaks and in dips. Those at the Fermi level are averaged over about 0.1 eV, so beside a steep edge they take in its tail.", "The rest of the states lies in shells that aren't named, such as most elements' outer s, or in no orbital, as between the atoms. Most metals' empty p shells aren't projected on, so their neighbours' counts and shares take in part of that weight.", "The d shell of La is wide enough to take in part of the neighbours' states, so its weight in the filled states and at the Fermi level can be too high.", "The f shell of La is empty in the free atom, so its count is mixed in from other states, and its weight in the filled states and at the Fermi level depends much on the projection.", "These states are calculated without spin–orbit coupling, which would split I 5p and Pt 5d."], "structure": {"cell": {"a": 7.433, "b": 4.304, "c": 8.528, "beta": 106.87}, "sites": [["La", "2m", 0.2721, 0, 0.8094], ["La", "2n", 0.2337, 0.5, 0.1918], ["Pd", "1a", 0, 0, 0], ["Pt", "1e", 0.5, 0.5, 0], ["I", "1f", 0, 0.5, 0.5], ["I", "1g", 0.5, 0, 0.5]], "relaxed_in": "r²SCAN+rVV10", "starting_structure": "a calculated one from the Alexandria database"}, "values": {"filled_shells": {"La 5d": {"electrons_per_atom": 2.1, "centre_eV": -2.45, "lower_mark_eV": -5.4, "upper_mark_eV": -0.2}, "La 4f": {"electrons_per_atom": 0.2, "centre_eV": -2.57, "lower_mark_eV": -4.5, "upper_mark_eV": -0.1}, "Pd 4d": {"electrons_per_atom": 9.1, "centre_eV": -3.96, "lower_mark_eV": -4.4, "upper_mark_eV": -3.7}, "Pt 5d": {"electrons_per_atom": 8.7, "centre_eV": -4.08, "lower_mark_eV": -4.5, "upper_mark_eV": -3.8}, "I 5p": {"electrons_per_atom": 5.3, "centre_eV": -5.25, "lower_mark_eV": -6.0, "upper_mark_eV": -4.1}}, "states_at_the_fermi_level_per_eV_per_atom": 0.88, "mean_states_per_eV_per_atom_in_ranges_from_the_fermi_level": {"−1.5 to 0 eV": 0.48, "−0.3 to 0 eV": 0.71, "0 to 0.3 eV": 0.86, "0 to 1.5 eV": 1.34}, "shares_at_the_fermi_level_percent": {"La 5d": 68, "La 4f": 8, "I 5p": 2, "Pd 4d": 1, "Pt 5d": 1, "the rest": 21}, "states_at_the_fermi_level_per_eV_per_atom_of_its_element": {"La 5d": 1.19, "La 4f": 0.15, "Pd 4d": 0.059, "Pt 5d": 0.053, "I 5p": 0.06}}, "ground_state": {"method": "r²SCAN+rVV10", "program": "our DFT code", "energy_above_hull_meV_per_atom": 1, "magnetic_order": "none"}, "notes_on_the_results": {"notes": ["Within 1.5 eV of the Fermi level the density of states, per eV and atom and averaged over about 0.1 eV, is highest (4.21) at the upper end of that range. Within 1.5 eV of the Fermi level it is lowest (0.15) at the lower end of that range."]}, "run_times": {"this_property": ["Our DFT code, r²SCAN+rVV10 single point with density of states (8 atoms, 200 k-points, 1,080-point k-mesh for the density of states): 69 s on 16 vCPUs (Intel Xeon)."]}}